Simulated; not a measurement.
{"formula": "Cs2CoSe2", "space_group": "Ibam", "property": "magnetic ordering temperature, exchange couplings and magnons", "method": {"name": "r²SCAN linear response, with a classical Monte Carlo", "program": "The DFT code and UppASD 6.0.2"}, "notes": ["The spins are turned slightly, with all the electrons free to relax, and the energy is mapped on E = −Σ J e·e over pairs of unit vectors, so a positive J favours parallel spins.", "The magnons are from linear spin-wave theory without anisotropy.", "The Curie–Weiss temperature is much rougher than an ordering temperature, and can have the wrong sign where couplings compete.", "A coupling's neighbours are the number of such pairs that an atom of its first site has, on average.", "With the same couplings, quantum spins S would have mean-field and Curie–Weiss temperatures (S + 1)/S times as large as these classical ones.", "The remaining notes are on the crystal's structure and ground state.", "Without a U, the gap in r²SCAN+rVV10 of a compound with moments on an open d shell can be several times too narrow.", "r²SCAN+rVV10 can choose the wrong magnetic order, or give one to a crystal that really has none."], "caution": "Some of these results are doubtful; see the notes after them.", "structure": {"cell": {"a": 7.385, "b": 14.222, "c": 6.523}, "sites": [["Cs", "8j", 0.1642, 0.3513, 0], ["Co", "4a", 0, 0, 0.25], ["Se", "8j", 0.1698, 0.0936, 0]], "relaxed_in": "r²SCAN+rVV10", "starting_structure": "a calculated one from the Materials Project"}, "values": {"neel_temperature_K": null, "mean_field_temperature_K": 353, "curie_weiss_temperature_K": -340, "model_keeps_the_order": true, "magnon_bandwidth_meV": 66, "fastest_magnon_speed_km_per_s": 33, "slowest_magnon_speed_km_per_s": 2.9, "mean_spins_with_what_they_induce_μB": {"Co": 2.82}, "chief_couplings": [{"pair": "Co–Co", "distance_Å": 3.26, "neighbours": 2, "spins": "opposed", "J_meV": -44.3}, {"pair": "Co–Co", "distance_Å": 6.52, "neighbours": 2, "spins": "parallel", "J_meV": 0.8}, {"pair": "Co–Co", "distance_Å": 8.65, "neighbours": 8, "spins": "opposed", "J_meV": -0.04}, {"pair": "Co–Co", "distance_Å": 9.78, "neighbours": 2, "spins": "opposed", "J_meV": -0.43}]}, "ground_state": {"method": "r²SCAN+rVV10", "program": "dft", "energy_above_hull_meV_per_atom": 0, "magnetic_order": "antiferromagnetic"}, "notes_on_the_results": {"notes": ["In this calculation it is an insulator.", "All of one atom's couplings add up to: Co +91.2 meV. In such a sum each counts as positive where it favours this order. The model fades them out between 7 and 14 Å, and each sum is of the faded ones, though the chief couplings are given whole. In the model, parallel spins lie 89 meV per spin above this order, with the structure held.", "In the model this order is stable against every small turn, so no spiral, canting or other order lies lower.", "In a classical Monte Carlo (UppASD) it orders at 37 K, against 353 K in mean field. Its couplings of over a twentieth of the strongest join the spins only into chains. The Monte Carlo's figure then rests on what little holds the order together, and on the shape of the sample that was simulated, so it isn't given as a value. Whether and where the real crystal orders would also depend on quantum fluctuations and on the anisotropy, which is left out.", "The response is on a k-mesh of 24 points, with a smearing of 0.05 eV."]}, "run_times": {"this_property": ["r²SCAN single point (20 atoms, 24 k-points, spin-polarised, light settings): 26 s on 4 vCPUs (AMD EPYC).", "r²SCAN single point with exchange couplings (20 atoms, 24 k-points, spin-polarised): 6.4 min on 16 vCPUs (Intel Xeon).", "UppASD, classical Heisenberg Monte Carlo temperature scan with the model's ground state and spin waves (4 spins and 124 couplings per cell, supercells of some thousands of spins): 1.9 min on 2 vCPUs (AMD EPYC).", "Together these used 1.8 vCPU-hours."]}}